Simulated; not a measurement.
{"formula": "MgMn4S8", "space_group": "R-3m", "property": "band gap", "method": {"name": "HSE06, without phonons or spin–orbit coupling", "program": "dft", "known_error": "In our tests on 44 magnetic insulators of 3d metals, HSE06 missed the measured gap, mostly an edge of absorption, by 0.7 eV on average, and was usually too wide."}, "notes": ["The least direct gap is taken within one spin.", "HSE06 can hold up moments and open a false gap in a compound that is really a metal, as many with one d electron or a mixed valence are.", "Coordinates of k are in the reciprocal axes of the conventional cell.", "The remaining notes are on the crystal's structure and ground state.", "Without a U, r²SCAN can turn an insulating sulfide or selenide with moments into a metal, as r²SCAN did GaV₄S₈ in our tests, though most such metals had no gap in HSE06 either.", "r²SCAN can give a metal moments that are too large, or that the real one lacks, and can choose the wrong order."], "caution": "The crystal's structure or ground state is in some doubt; see the notes after the results.", "values": {"band_gap_eV": 0.29, "gap_type": "between opposite spins", "valence_top_at": "zone-boundary point k = (0, 0.5, 1)", "conduction_bottom_at": "zone-boundary point k = (0, 0.5, 1)", "least_direct_gap_eV": 1.24, "least_direct_gap_at": "zone-boundary point k = (0, 0.5, 1)"}, "structure": {"cell": {"a": 6.949, "c": 17.938}, "sites": [["Mg", "3a", 0, 0, 0], ["Mn", "3b", 0, 0, 0.5], ["Mn", "9e", 0.5, 0, 0], ["S", "6c", 0, 0, 0.2623], ["S", "18h", 0.1576, 0.8424, 0.5924]], "relaxed_in": "r²SCAN", "starting_structure": "a calculated one from the Materials Project"}, "ground_state": {"method": "r²SCAN", "program": "dft", "energy_above_hull_meV_per_atom": 35, "band_gap_eV": 0.0, "magnetic_order": "ferrimagnetic"}, "notes_on_the_results": {"notes": ["The valence top is in the minority spin, and the conduction bottom in the other.", "The remaining notes are on the crystal's structure and ground state.", "The Mn ions lie on a symmetry axis and, by a rough count from the net moment, may have their d level partly filled, and no run started from a Jahn–Teller distortion that alternates from ion to ion. So r²SCAN could have missed a gap that needs such a distortion, or an order of the orbitals or charges."]}, "run_times": {"this_property": ["HSE06 single point, 2 runs (13 atoms, 4×4×4 k-mesh, spin-polarised): 25 to 34 s each on 16 vCPUs (AMD EPYC).", "PBEsol+U single point, 6 runs (13 atoms, 16 k-points, spin-polarised): 5 to 10 s each on 4 vCPUs (Intel Xeon), summing to 46 s.", "PBEsol+U search for the lowest filling of the orbitals (13 atoms, 16 k-points, spin-polarised, light settings): 10 s on 4 vCPUs (Intel Xeon).", "Together these used 19 vCPU-minutes."]}}